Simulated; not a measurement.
{"formula": "PuRhGa", "space_group": "P-62m", "property": "altermagnetism and spin splitting", "method": {"name": "r²SCAN", "program": "dft", "known_error": "Its classing of a given order agreed with a second analysis for all 137 antiferromagnets in our tests, so it is as sure as the calculated order and structure."}, "notes": ["These values belong to the calculated collinear order, which may well not be the real one, and another order would have others.", "The values leave out spin–orbit coupling.", "The remaining notes are on the crystal's structure and ground state.", "A partly filled 5f shell has several states in r²SCAN, and a calculation can end in one that is up to 0.1 eV per atom above the lowest, with another gap and another ranking of the magnetic orders. In our tests, r²SCAN's volumes for metals with moments on plutonium ran from 6% too small to 10% too large.", "The moments on plutonium are the spins alone, without the orbital moment, which opposes the spin and is usually as large or larger. The real moments on plutonium, and their order, may be quite different, and in many such metals they vanish. With five 5f electrons plutonium's real moment is about 1 μB at most, and with six it is zero, so a larger spin here doesn't mean a larger real moment.", "DFT can miss strong correlation in the 5f bands of plutonium, so the real states at the Fermi level may be quite different.", "r²SCAN can give a metal moments that are too large, or that the real one lacks, and can choose the wrong order."], "caution": "The crystal's structure or ground state is in some doubt; see the notes after the results.", "values": {"is_altermagnet": false, "largest_spin_moment_within_a_sphere_μB": 4.71}, "structure": {"cell": {"a": 7.072, "c": 3.955}, "sites": [["Pu", "3f", 0.4223, 0, 0], ["Rh", "1a", 0, 0, 0], ["Rh", "2d", "1/3", "2/3", 0.5], ["Ga", "3g", 0.759, 0, 0.5]], "relaxed_in": "r²SCAN", "starting_structure": "a calculated one from the Materials Project"}, "ground_state": {"method": "r²SCAN", "program": "dft", "energy_above_hull_meV_per_atom": 0, "magnetic_order": "antiferromagnetic"}, "notes_on_the_results": {"notes": ["In the calculated order, spins are opposed in 2/3 of the Pu–Pu pairs at 3.66 Å and in all at 3.96 Å. The real crystal's pattern can be another.", "It isn't an altermagnet, since a translation takes one spin's atoms to the other's, which makes the two spins' bands the same at every k-point. None of the orders that were searched is one.", "The remaining notes are on the crystal's structure and ground state.", "In its magnetic order, a distortion shifts atoms by up to 0.06 Å, which is averaged out in the structure that is given."]}}